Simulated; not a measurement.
{"series": "HfO2 with 1 X on cation sites, 1 Gd on cation sites and 1 anion vacancy, in a cell of 32 formula units, stress-free", "what_changes": "the element X", "about": "These values are gathered from the members' own records, and the series may have further members that aren't given here. A pair of members is compared in the methods that have both. The methods disagree on it if two put it in opposite orders, each by more than any stated margin, and it's otherwise too close to tell if one is within that margin. Signs are counted likewise. A percentage is null where the mean size is within the margin. Agreement between methods doesn't show that they're right.", "quantities": [{"quantity": "the monoclinic (P2₁/c) phase's energy over the polar phase's, in meV per formula unit", "methods_and_checks": ["DFT, from structures that the learned potential PET-MAD proposed. Each semilocal functional has its own relaxations, and any other method is a single point on those of r²SCAN+rVV10. The nearest checks against measurements follow, for r²SCAN+rVV10. The tetragonal phase's energy over the monoclinic's at 0 K, against the heats of that change in hot HfO2 and ZrO2: 28% too high on 2 values (mark 30%); the change is 98% off. This missed our marks. Whether the dopants with which one lab found a high remanent polarisation (Y, La, Sr, Ba, Nd, Sm and Er) favour polar over monoclinic HfO2, at 6.25%, more than those with a low one (Al, Ga, In, Mg, Co and Ni): 42 of 42 pairs go the right way. This met our marks. The order within either group wasn't tested. Which way HfO2's phases move with more Y, Sr, Ba, Mg or Ce, against experiment: 5 of 6 go the right way. This met our marks. The wrong one is Mg's."], "members": [{"member": "La", "r²SCAN+rVV10": -23.0, "r²SCAN": -40.2, "PBEsol": -39.4, "LDA": -27.1, "HSE06": -49.0}, {"member": "Al", "r²SCAN+rVV10": -43.1, "r²SCAN": -56.1, "PBEsol": -57.4, "LDA": -48.7, "HSE06": -62.2}, {"member": "Y", "r²SCAN+rVV10": -30.4, "r²SCAN": -47.2, "PBEsol": -47.0, "LDA": -35.4, "HSE06": -56.0}], "agreement": {"margin": 2.0, "all methods": {"on_each_member's_sign": {"agree": 3, "disagree": 0}, "on_each_pair's_order": {"agree": 3, "disagree": 0}}, "r²SCAN against r²SCAN+rVV10": {"on_each_member's_sign": {"agree": 3, "disagree": 0}, "on_each_pair's_order": {"agree": 3, "disagree": 0}, "mean_difference": -15.7, "mean_absolute_difference_as_percent_of_the_mean_size": 48.7, "mean_absolute_difference_in_changes_between_members_as_percent_of_their_mean_size": 20.9}, "PBEsol against r²SCAN+rVV10": {"on_each_member's_sign": {"agree": 3, "disagree": 0}, "on_each_pair's_order": {"agree": 3, "disagree": 0}, "mean_difference": -15.8, "mean_absolute_difference_as_percent_of_the_mean_size": 49.0, "mean_absolute_difference_in_changes_between_members_as_percent_of_their_mean_size": 11.4}, "LDA against r²SCAN+rVV10": {"on_each_member's_sign": {"agree": 3, "disagree": 0}, "on_each_pair's_order": {"agree": 3, "disagree": 0}, "mean_difference": -4.9, "mean_absolute_difference_as_percent_of_the_mean_size": 15.2, "mean_absolute_difference_in_changes_between_members_as_percent_of_their_mean_size": 7.5}, "HSE06 against r²SCAN+rVV10": {"on_each_member's_sign": {"agree": 3, "disagree": 0}, "on_each_pair's_order": {"agree": 3, "disagree": 0}, "mean_difference": -23.6, "mean_absolute_difference_as_percent_of_the_mean_size": 73.3, "mean_absolute_difference_in_changes_between_members_as_percent_of_their_mean_size": 34.3}}}, {"quantity": "the tetragonal (P4₂/nmc) phase's energy over the polar phase's, in meV per formula unit", "methods_and_checks": ["DFT, from structures that the learned potential PET-MAD proposed. Each semilocal functional has its own relaxations, and any other method is a single point on those of r²SCAN+rVV10. The nearest checks against measurements follow, for r²SCAN+rVV10. The tetragonal phase's energy over the monoclinic's at 0 K, against the heats of that change in hot HfO2 and ZrO2: 28% too high on 2 values (mark 30%); the change is 98% off. This missed our marks. Whether the dopants with which one lab found a high remanent polarisation (Y, La, Sr, Ba, Nd, Sm and Er) favour polar over monoclinic HfO2, at 6.25%, more than those with a low one (Al, Ga, In, Mg, Co and Ni): 42 of 42 pairs go the right way. This met our marks. The order within either group wasn't tested. Which way HfO2's phases move with more Y, Sr, Ba, Mg or Ce, against experiment: 5 of 6 go the right way. This met our marks. The wrong one is Mg's."], "members": [{"member": "La", "note": "Its own record lists a doubt. The cell that is listed as tetragonal is so only on average. It has distorted with the cell's own period, and only 30% of the Hf and Zr that could have eight bonds keep them. An undistorted tetragonal phase would lie higher.", "r²SCAN+rVV10": 21.0, "r²SCAN": 21.5, "PBEsol": 18.1, "LDA": 13.3, "HSE06": 16.5}, {"member": "Al", "note": "Its own record lists a doubt. The cell that is listed as tetragonal is so only on average. It has distorted with the cell's own period, and only 50% of the Hf and Zr that could have eight bonds keep them. An undistorted tetragonal phase would lie higher.", "r²SCAN+rVV10": 19.1, "r²SCAN": 18.8, "PBEsol": 18.9, "LDA": 14.1, "HSE06": 16.2}, {"member": "Y", "note": "Its own record lists a doubt. Of the Hf and Zr that could have eight bonds in the tetragonal cell, fewer keep them in r²SCAN (57%) than in r²SCAN+rVV10 (99%). So that cell has distorted there, and part of the difference between the functionals is one of structure.", "r²SCAN+rVV10": 41.5, "PBEsol": 37.7, "LDA": 26.1, "HSE06": 39.2}]}, {"quantity": "the polar phase's gap, in eV", "methods_and_checks": ["DFT, from structures that the learned potential PET-MAD proposed. Each semilocal functional has its own relaxations, and any other method is a single point on those of r²SCAN+rVV10. The gap counts a defect's level. The nearest checks against measurements follow. The HSE06 gap, against a film of Hf0.5Zr0.5O2: 6% too high on 1 value (mark 10%). This met our marks."], "members": [{"member": "La", "r²SCAN+rVV10": 3.95, "r²SCAN": 3.99, "PBEsol": 3.48, "LDA": 3.45, "HSE06": 5.02}, {"member": "Al", "r²SCAN+rVV10": 4.22, "r²SCAN": 4.32, "PBEsol": 3.78, "LDA": 3.72, "HSE06": 5.4}, {"member": "Y", "r²SCAN+rVV10": 3.8, "r²SCAN": 3.88, "PBEsol": 3.39, "LDA": 3.35, "HSE06": 4.91}], "agreement": {"margin": 0.03, "all methods": {"on_each_member's_sign": {"agree": 3, "disagree": 0}, "on_each_pair's_order": {"agree": 3, "disagree": 0}}, "r²SCAN against r²SCAN+rVV10": {"on_each_member's_sign": {"agree": 3, "disagree": 0}, "on_each_pair's_order": {"agree": 3, "disagree": 0}, "mean_difference": 0.0733, "mean_absolute_difference_as_percent_of_the_mean_size": 1.8, "mean_absolute_difference_in_changes_between_members_as_percent_of_their_mean_size": 14.3}, "PBEsol against r²SCAN+rVV10": {"on_each_member's_sign": {"agree": 3, "disagree": 0}, "on_each_pair's_order": {"agree": 3, "disagree": 0}, "mean_difference": -0.44, "mean_absolute_difference_as_percent_of_the_mean_size": 11.0, "mean_absolute_difference_in_changes_between_members_as_percent_of_their_mean_size": 14.3}, "LDA against r²SCAN+rVV10": {"on_each_member's_sign": {"agree": 3, "disagree": 0}, "on_each_pair's_order": {"agree": 3, "disagree": 0}, "mean_difference": -0.483, "mean_absolute_difference_as_percent_of_the_mean_size": 12.1, "mean_absolute_difference_in_changes_between_members_as_percent_of_their_mean_size": 11.9}, "HSE06 against r²SCAN+rVV10": {"on_each_member's_sign": {"agree": 3, "disagree": 0}, "on_each_pair's_order": {"agree": 3, "disagree": 0}, "mean_difference": 1.12, "mean_absolute_difference_as_percent_of_the_mean_size": 28.1, "mean_absolute_difference_in_changes_between_members_as_percent_of_their_mean_size": 26.2}}}, {"quantity": "the barrier to uniform reversal by the tetragonal structure, in meV per formula unit", "methods_and_checks": ["DFT, from structures that the learned potential PET-MAD proposed. Each semilocal functional has its own relaxations, and any other method is a single point on those of r²SCAN+rVV10. A barrier is its top over the starting state, so it leaves out the larger climb from any lower structure on the way. Barriers have no measured values. The nearest checks against measurements follow, for r²SCAN+rVV10. The steepest slope of a uniform reversal's energy against its polarisation, on the route where it's least, against the coercive fields along c of (111) HfO2 films with Ce, Y or Zr: 7.7 times as large on 5 values (mark 50%). This missed our marks. Films switch by nuclei and moving walls."], "members": [{"member": "La", "r²SCAN+rVV10": 68.4, "r²SCAN": 64.4, "PBEsol": 61.9, "LDA": 62.7, "HSE06": 58.5}, {"member": "Al", "r²SCAN+rVV10": 56.9, "r²SCAN": 53.0, "PBEsol": 54.2, "LDA": 56.6, "HSE06": 50.1}, {"member": "Y", "r²SCAN+rVV10": 69.5, "r²SCAN": 68.3, "PBEsol": 64.1, "LDA": 62.1, "HSE06": 63.6}], "agreement": {"margin": 2.0, "all methods": {"on_each_member's_sign": {"agree": 3, "disagree": 0}, "on_each_pair's_order": {"agree": 2, "disagree": 0, "too_close_to_tell": 1}}, "r²SCAN against r²SCAN+rVV10": {"on_each_member's_sign": {"agree": 3, "disagree": 0}, "on_each_pair's_order": {"agree": 2, "disagree": 0, "too_close_to_tell": 1}, "mean_difference": -3.03, "mean_absolute_difference_as_percent_of_the_mean_size": 4.7, "mean_absolute_difference_in_changes_between_members_as_percent_of_their_mean_size": 22.2}, "PBEsol against r²SCAN+rVV10": {"on_each_member's_sign": {"agree": 3, "disagree": 0}, "on_each_pair's_order": {"agree": 2, "disagree": 0, "too_close_to_tell": 1}, "mean_difference": -4.87, "mean_absolute_difference_as_percent_of_the_mean_size": 7.5, "mean_absolute_difference_in_changes_between_members_as_percent_of_their_mean_size": 30.2}, "LDA against r²SCAN+rVV10": {"on_each_member's_sign": {"agree": 3, "disagree": 0}, "on_each_pair's_order": {"agree": 2, "disagree": 0, "too_close_to_tell": 1}, "mean_difference": -4.47, "mean_absolute_difference_as_percent_of_the_mean_size": 6.9, "mean_absolute_difference_in_changes_between_members_as_percent_of_their_mean_size": 56.3}, "HSE06 against r²SCAN+rVV10": {"on_each_member's_sign": {"agree": 3, "disagree": 0}, "on_each_pair's_order": {"agree": 2, "disagree": 0, "too_close_to_tell": 1}, "mean_difference": -7.53, "mean_absolute_difference_as_percent_of_the_mean_size": 11.6, "mean_absolute_difference_in_changes_between_members_as_percent_of_their_mean_size": 31.7}}}, {"quantity": "the barrier to uniform reversal across the cation planes, in meV per formula unit", "methods_and_checks": ["DFT, from structures that the learned potential PET-MAD proposed. Each semilocal functional has its own relaxations, and any other method is a single point on those of r²SCAN+rVV10. A barrier is its top over the starting state, so it leaves out the larger climb from any lower structure on the way. Barriers have no measured values. The nearest checks against measurements follow, for r²SCAN+rVV10. The steepest slope of a uniform reversal's energy against its polarisation, on the route where it's least, against the coercive fields along c of (111) HfO2 films with Ce, Y or Zr: 7.7 times as large on 5 values (mark 50%). This missed our marks. Films switch by nuclei and moving walls."], "members": [{"member": "La", "r²SCAN+rVV10": 151.9, "r²SCAN": 163.0, "PBEsol": 152.5, "LDA": 150.2, "HSE06": 178.5}, {"member": "Al", "r²SCAN+rVV10": 145.9, "r²SCAN": 159.3, "PBEsol": 146.3, "LDA": 141.5, "HSE06": 174.9}, {"member": "Y", "r²SCAN+rVV10": 161.6, "r²SCAN": 173.2, "PBEsol": 162.2, "LDA": 159.8, "HSE06": 189.6}], "agreement": {"margin": 2.0, "all methods": {"on_each_member's_sign": {"agree": 3, "disagree": 0}, "on_each_pair's_order": {"agree": 3, "disagree": 0}}, "r²SCAN against r²SCAN+rVV10": {"on_each_member's_sign": {"agree": 3, "disagree": 0}, "on_each_pair's_order": {"agree": 3, "disagree": 0}, "mean_difference": 12.0, "mean_absolute_difference_as_percent_of_the_mean_size": 7.9, "mean_absolute_difference_in_changes_between_members_as_percent_of_their_mean_size": 14.6}, "PBEsol against r²SCAN+rVV10": {"on_each_member's_sign": {"agree": 3, "disagree": 0}, "on_each_pair's_order": {"agree": 3, "disagree": 0}, "mean_difference": 0.533, "mean_absolute_difference_as_percent_of_the_mean_size": 0.3, "mean_absolute_difference_in_changes_between_members_as_percent_of_their_mean_size": 1.3}, "LDA against r²SCAN+rVV10": {"on_each_member's_sign": {"agree": 3, "disagree": 0}, "on_each_pair's_order": {"agree": 3, "disagree": 0}, "mean_difference": -2.63, "mean_absolute_difference_as_percent_of_the_mean_size": 1.7, "mean_absolute_difference_in_changes_between_members_as_percent_of_their_mean_size": 17.2}, "HSE06 against r²SCAN+rVV10": {"on_each_member's_sign": {"agree": 3, "disagree": 0}, "on_each_pair's_order": {"agree": 3, "disagree": 0}, "mean_difference": 27.9, "mean_absolute_difference_as_percent_of_the_mean_size": 18.2, "mean_absolute_difference_in_changes_between_members_as_percent_of_their_mean_size": 15.3}}}, {"quantity": "the barrier on the lowest free path found, in meV per formula unit", "methods_and_checks": ["DFT, from structures that the learned potential PET-MAD proposed. Each semilocal functional has its own relaxations, and any other method is a single point on those of r²SCAN+rVV10. A barrier is its top over the starting state, so it leaves out the larger climb from any lower structure on the way. On a free path the rows of atoms needn't reverse in step, so its barrier depends on the cell's size. The main method is r²SCAN+rVV10. The other methods have only the saddle that is highest in the main one. Barriers have no measured values. The nearest checks against measurements follow, for r²SCAN+rVV10. The steepest slope of a uniform reversal's energy against its polarisation, on the route where it's least, against the coercive fields along c of (111) HfO2 films with Ce, Y or Zr: 7.7 times as large on 5 values (mark 50%). This missed our marks. Films switch by nuclei and moving walls."], "members": [{"member": "La", "r²SCAN+rVV10": 45.3, "r²SCAN": 50.4, "PBEsol": 45.8, "LDA": 44.7, "HSE06": 56.2}, {"member": "Al", "note": "Its own record lists a doubt. In LDA no saddle was found near the free path's top, so it has no value there.", "r²SCAN+rVV10": 44.0, "r²SCAN": 42.4, "PBEsol": 41.6, "HSE06": 38.4}, {"member": "Y", "r²SCAN": 56.2, "PBEsol": 50.8, "LDA": 49.8}]}, {"quantity": "the polarisation that reverses by the tetragonal structure, in μC/cm²", "methods_and_checks": ["DFT, from structures that the learned potential PET-MAD proposed. Each semilocal functional has its own relaxations, and any other method is a single point on those of r²SCAN+rVV10. The nearest checks against measurements follow, for r²SCAN+rVV10. The polarisation by the tetragonal route, against spontaneous ones inferred from Y-doped HfO2 films: 12% off on 3 values (mark 20%). This met our marks. That polarisation, against √3 times the remanent one of (111) HfO2 films with Ce, Y or Zr: 2.1 times as large on 5 values (mark 20%); the changes are 46% off; 2 of 2 go the right way. This missed our marks. A remanent value counts only the part of a film that is polar and switches."], "members": [{"member": "La", "r²SCAN+rVV10": 48.8, "r²SCAN": 46.9, "PBEsol": 48.9, "LDA": 51.1}, {"member": "Al", "r²SCAN+rVV10": 47.9, "r²SCAN": 45.8, "PBEsol": 48.3, "LDA": 50.8}, {"member": "Y", "r²SCAN+rVV10": 49.1, "r²SCAN": 47.4, "PBEsol": 49.5, "LDA": 51.6}], "agreement": {"margin": 0.3, "all methods": {"on_each_member's_sign": {"agree": 3, "disagree": 0}, "on_each_pair's_order": {"agree": 1, "disagree": 0, "too_close_to_tell": 2}}, "r²SCAN against r²SCAN+rVV10": {"on_each_member's_sign": {"agree": 3, "disagree": 0}, "on_each_pair's_order": {"agree": 2, "disagree": 0, "too_close_to_tell": 1}, "mean_difference": -1.9, "mean_absolute_difference_as_percent_of_the_mean_size": 3.9, "mean_absolute_difference_in_changes_between_members_as_percent_of_their_mean_size": 33.3}, "PBEsol against r²SCAN+rVV10": {"on_each_member's_sign": {"agree": 3, "disagree": 0}, "on_each_pair's_order": {"agree": 2, "disagree": 0, "too_close_to_tell": 1}, "mean_difference": 0.3, "mean_absolute_difference_as_percent_of_the_mean_size": 0.6, "mean_absolute_difference_in_changes_between_members_as_percent_of_their_mean_size": 25.0}, "LDA against r²SCAN+rVV10": {"on_each_member's_sign": {"agree": 3, "disagree": 0}, "on_each_pair's_order": {"agree": 1, "disagree": 0, "too_close_to_tell": 2}, "mean_difference": 2.57, "mean_absolute_difference_as_percent_of_the_mean_size": 5.3, "mean_absolute_difference_in_changes_between_members_as_percent_of_their_mean_size": 50.0}}}, {"quantity": "the polarisation that reverses across the cation planes, in μC/cm²", "methods_and_checks": ["DFT, from structures that the learned potential PET-MAD proposed. Each semilocal functional has its own relaxations, and any other method is a single point on those of r²SCAN+rVV10. The nearest checks against measurements follow, for r²SCAN+rVV10. The polarisation by the tetragonal route, against spontaneous ones inferred from Y-doped HfO2 films: 12% off on 3 values (mark 20%). This met our marks. That polarisation, against √3 times the remanent one of (111) HfO2 films with Ce, Y or Zr: 2.1 times as large on 5 values (mark 20%); the changes are 46% off; 2 of 2 go the right way. This missed our marks. A remanent value counts only the part of a film that is polar and switches."], "members": [{"member": "La", "r²SCAN+rVV10": 66.1, "r²SCAN": 67.6, "PBEsol": 66.3, "LDA": 66.0}, {"member": "Al", "r²SCAN+rVV10": 70.3, "r²SCAN": 71.8, "PBEsol": 69.9, "LDA": 69.4}, {"member": "Y", "r²SCAN+rVV10": 67.0, "r²SCAN": 68.3, "PBEsol": 67.0, "LDA": 66.8}], "agreement": {"margin": 0.3, "all methods": {"on_each_member's_sign": {"agree": 3, "disagree": 0}, "on_each_pair's_order": {"agree": 3, "disagree": 0}}, "r²SCAN against r²SCAN+rVV10": {"on_each_member's_sign": {"agree": 3, "disagree": 0}, "on_each_pair's_order": {"agree": 3, "disagree": 0}, "mean_difference": 1.43, "mean_absolute_difference_as_percent_of_the_mean_size": 2.1, "mean_absolute_difference_in_changes_between_members_as_percent_of_their_mean_size": 4.8}, "PBEsol against r²SCAN+rVV10": {"on_each_member's_sign": {"agree": 3, "disagree": 0}, "on_each_pair's_order": {"agree": 3, "disagree": 0}, "mean_difference": -0.0667, "mean_absolute_difference_as_percent_of_the_mean_size": 0.3, "mean_absolute_difference_in_changes_between_members_as_percent_of_their_mean_size": 14.3}, "LDA against r²SCAN+rVV10": {"on_each_member's_sign": {"agree": 3, "disagree": 0}, "on_each_pair's_order": {"agree": 3, "disagree": 0}, "mean_difference": -0.4, "mean_absolute_difference_as_percent_of_the_mean_size": 0.6, "mean_absolute_difference_in_changes_between_members_as_percent_of_their_mean_size": 19.0}}}]}